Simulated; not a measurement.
{"formula": "BaHfS3", "space_group": "Pnma", "property": "relaxed structure and formation energy", "method": {"name": "r²SCAN", "program": "dft", "known_error": "On compounds other than oxides and halides in our tests, it missed measured formation enthalpies by 0.06 eV per atom and volumes by 1.6% on average. Its competing phases and elements may have used any of our builds. Put on one zero, their energies agreed within 0.13 meV per atom in nine of ten, but about one magnetic run in fifty ended in another state."}, "notes": ["A learned potential took the relaxation's first steps, and DFT finished it. No distortion of lower symmetry was looked for, except any that an order of spins or orbitals brings, so the crystal may be unstable against one.", "The values with spin–orbit coupling rest on a further run, with no atom moved. All the others leave it out.", "The hull is built from a list of measured and predicted phases of these elements, in the same method. Most of those were relaxed by a learned potential and then loosely by DFT, which in a few left the potential's cell as it was.", "In our tests the cohesive energies of 22 transition metals missed by 0.4 eV per atom on average, and a compound carries its elements' errors in proportion.", "A label such as S1 counts that element's sites, in the structure's order.", "The formation energy is relative to bcc Ba, hcp Hf and orthorhombic S₈.", "The gap in r²SCAN is typically 20 to 30% too narrow, by our tests.", "With spin–orbit coupling a gap in r²SCAN is usually too narrow, so it needn't be nearer the real one than the gap without."], "caution": "Some of these results are doubtful; see the notes after them.", "values": {"formation_energy_eV_per_atom": -2.14, "energy_above_hull_meV_per_atom": 0, "cohesive_energy_eV_per_atom": 5.59, "band_gap_eV": 1.57, "gap_is_direct": true, "least_direct_gap_eV": 1.57, "density_g_per_cm3": 5.55, "volume_Å3_per_atom": 24.65, "magnetic_order": "none", "formation_energy_with_spin_orbit_eV_per_atom": -2.138, "band_gap_with_spin_orbit_eV": 1.47, "least_direct_gap_with_spin_orbit_eV": 1.47, "dimensions_of_bonding": 3, "is_polar": false, "nearest_neighbours_Å": {"Hf–S": 2.52, "Ba–S": 3.17}, "neighbours": {"Ba": "10 S (8 at 3.17 to 3.43 and 2 at 3.88 Å) [2 more S at 4.17 Å]", "Hf": "6 S (2 at 2.52 and 4 at 2.53 Å) [HfS₆ octahedron]", "S1": "2 Hf at 2.52 Å (161° apart) and 4 Ba (1 at 3.17, 1 at 3.25 and 2 at 3.88 Å)", "S2": "2 Hf at 2.53 Å (159° apart) and 3 Ba (1 at 3.18, 1 at 3.39 and 1 at 3.43 Å)"}, "lowest_mixture_of_other_formulas": [{"formula": "Ba4Hf3S10", "space_group": "I4/mmm", "share_of_atoms": 0.85, "formation_energy_eV_per_atom": -2.172, "structure_is_from": "the Materials Project"}, {"formula": "HfS2", "space_group": "P-3m1", "share_of_atoms": 0.15, "formation_energy_eV_per_atom": -1.804, "structure_is_from": "the Materials Project"}], "energy_above_that_mixture_meV_per_atom": -23}, "structure": {"cell": {"a": 7.059, "b": 9.96, "c": 7.012}, "sites": [["Ba", "4c", 0.0412, 0.25, 0.4917], ["Hf", "4a", 0, 0, 0], ["S", "4c", 0.4961, 0.25, 0.5591], ["S", "8d", 0.2144, 0.5308, 0.7147]], "relaxed_in": "r²SCAN", "before_relaxation": {"source": "a calculated one from the Materials Project", "space_group": "Pnma", "cell": {"a": 7.045, "b": 9.976, "c": 7.019}, "sites": [["Ba", "4c", 0.0371, 0.25, 0.493], ["Hf", "4a", 0, 0, 0], ["S", "4c", 0.4978, 0.25, 0.5532], ["S", "8d", 0.2158, 0.5276, 0.7163]]}}, "measured": ["The measured heat capacity is 24.47 J/(K·mol of atoms), at 298 K, by calorimetry (Gibson et al., The Journal of Physical Chemistry C, 2026).", "The measured standard entropy is 36.56 J/(K·mol of atoms), at 298 K, from low-temperature heat capacities (Gibson et al., The Journal of Physical Chemistry C, 2026)."], "notes_on_the_results": {"notes": ["Through its 10 S, Ba shares faces with 2 Ba and 4 Hf, edges with 4 Ba and 4 Hf, and corners with 8 Ba. Through its 6 S, Hf shares faces with 4 Ba, edges with 4 Ba, and corners with 6 Hf (Hf–S–Hf 159 to 161°).", "Learned potentials relaxed some other structures of this formula and put them higher, and DFT didn't calculate them, so one may still be lower. The nearest is in space group Pm-3m, and is estimated to lie about 30 meV per atom higher.", "The relaxed crystal is itself among the listed phases, one from the Materials Project, and the Materials Project or the COD lists a sample in its space group.", "No moments survive from a start with parallel spins.", "The band gap is direct, at Γ."]}, "run_times": {"relaxation_and_ground_state": ["r²SCAN single point, 3 runs (20 atoms): from 12 s (18 k-points) to 72 s (90 k-points) on 4 vCPUs, summing to 1.9 min.", "r²SCAN relaxation (20 atoms, 24 k-points, 5 steps): 15 s on 16 vCPUs (AMD EPYC).", "r²SCAN single point with band energies, 2 runs (20 atoms, 24 k-points): 11 s (bands at 26 k-points) and 12 s (bands at 57 k-points) on 16 vCPUs (AMD EPYC).", "r²SCAN single point with band energies (20 atoms, 24 k-points, bands at 10 k-points): 31 s on 4 vCPUs (Intel Xeon).", "r²SCAN+SOC single point with band energies, 2 runs (20 atoms, 18 k-points): 21 s (bands at 13 k-points) and 24 s (with a search for the band edges over many further k-points) on 16 vCPUs (AMD EPYC).", "Together these used 32 vCPU-minutes."]}}